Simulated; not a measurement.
{"formula": "BeSiAsP", "space_group": "I2_12_12_1", "property": "Seebeck coefficient against doping and temperature", "of": {"carriers": "holes"}, "method": {"name": "Boltzmann equation at a constant relaxation time, on HSE06's bands with spin–orbit coupling, as our own script fitted them to its levels and r²SCAN's", "program": "The DFT code and BoltzTraP2 26.3.1", "known_error": "In our only tests with gaps over 1 eV in r²SCAN, on three oxides and TiCoSb, whose gaps reach 2.2 eV, it fell short of all 14 measured coefficients, typically by a third."}, "notes": ["BoltzTraP2 interpolated the bands from 439 k-points that symmetry leaves distinct, and misses further points near the edges by about 2 meV.", "Each mass is that of one parabolic band with as many holes and the same conductivity or Seebeck coefficient.", "The values without an axis are for grains of all orientations side by side.", "While one sign of carrier conducts, the coefficient depends on how the relaxation time changes with energy, and not on its length. The second set of values has scattering in proportion to the density of states, which in doped crystals missed measurements by more, nearly always falling short, and sometimes had the wrong sign.", "Doping only moves the Fermi level in the static crystal's bands, which is crude at 10²¹ per cm³. Phonon drag and polarons are left out, and whether the crystal can be so doped or so heated isn't calculated.", "The remaining notes are on the crystal's structure and ground state.", "The gap in r²SCAN is typically 20 to 30% too narrow, by our tests."], "values": {"net_doping_per_cm3": [1e+18, 1e+19, 1e+20, 1e+21], "seebeck_coefficient_microvolt_per_K": {"300 K": [468, 278, 126, 43], "600 K": [592, 396, 214, 81], "900 K": [661, 464, 273, 115]}, "seebeck_coefficient_with_scattering_by_density_of_states_microvolt_per_K": {"300 K": [357, 182, 67, 24], "600 K": [492, 299, 137, 46], "900 K": [569, 373, 192, 67]}, "seebeck_coefficient_by_axis_microvolt_per_K": {"a": {"300 K": [467, 278, 126, 42], "600 K": [592, 395, 214, 81], "900 K": [661, 463, 273, 115]}, "b": {"300 K": [467, 278, 126, 43], "600 K": [592, 396, 214, 82], "900 K": [661, 464, 273, 116]}, "c": {"300 K": [469, 280, 126, 43], "600 K": [593, 396, 215, 81], "900 K": [661, 464, 273, 115]}}, "conductivity_over_relaxation_time_1e18_per_ohm_m_s": {"300 K": [0.063, 0.63, 6.0, 58], "600 K": [0.06, 0.6, 5.9, 57], "900 K": [0.059, 0.59, 5.8, 56]}, "conductivity_over_relaxation_time_by_axis_1e18_per_ohm_m_s": {"a": {"300 K": [0.065, 0.64, 6.2, 59], "600 K": [0.062, 0.62, 6.1, 58], "900 K": [0.06, 0.6, 6.0, 57]}, "b": {"300 K": [0.064, 0.64, 6.1, 59], "600 K": [0.061, 0.61, 6.0, 58], "900 K": [0.06, 0.6, 5.9, 57]}, "c": {"300 K": [0.06, 0.59, 5.8, 56], "600 K": [0.058, 0.58, 5.7, 55], "900 K": [0.056, 0.56, 5.6, 54]}}, "undoped_seebeck_coefficient_microvolt_per_K": {"900 K": -15}, "undoped_seebeck_coefficient_with_scattering_by_density_of_states_microvolt_per_K": {"900 K": -503}, "undoped_seebeck_coefficient_by_axis_microvolt_per_K": {"a": {"900 K": 77}, "b": {"900 K": 147}, "c": {"900 K": -202}}, "undoped_conductivity_over_relaxation_time_1e18_per_ohm_m_s": {"900 K": 0.00066}, "undoped_conductivity_over_relaxation_time_by_axis_1e18_per_ohm_m_s": {"a": {"900 K": 0.00062}, "b": {"900 K": 0.00057}, "c": {"900 K": 0.0008}}, "undoped_carriers_of_each_sign_per_cm3": {"900 K": 5300000000000000.0}, "fermi_level_below_the_valence_band_top_eV": {"300 K": [-0.06, 0.0, 0.1, 0.32], "600 K": [-0.2, -0.08, 0.06, 0.32], "900 K": [-0.36, -0.18, 0.01, 0.3]}, "conductivity_mass_in_electron_masses": {"300 K": [0.45, 0.45, 0.47, 0.49], "600 K": [0.47, 0.47, 0.48, 0.49], "900 K": [0.48, 0.48, 0.48, 0.5]}, "seebeck_mass_in_electron_masses": {"300 K": [0.82, 0.86, 1.0, 1.4], "600 K": [1.1, 1.1, 1.2, 1.4], "900 K": [1.2, 1.2, 1.3, 1.4]}, "highest_power_factor_over_relaxation_time_1e10_W_per_m_K2_s": {"300 K": 12, "600 K": 39, "900 K": 75}, "doping_at_that_power_factor_per_cm3": {"300 K": 5e+20, "600 K": 6e+20, "900 K": 1e+21}, "seebeck_coefficient_at_that_power_factor_microvolt_per_K": {"300 K": 62, "600 K": 104, "900 K": 118}, "with_a_coefficient_of_at_least_100_microvolt_per_K": {"highest_power_factor_over_relaxation_time_1e10_W_per_m_K2_s": {"300 K": 10}, "doping_at_that_power_factor_per_cm3": {"300 K": 2e+20}, "seebeck_coefficient_at_that_power_factor_microvolt_per_K": {"300 K": 101}}, "gap_of_these_bands_eV": 1.46}, "structure": {"cell": {"a": 5.221, "b": 5.233, "c": 10.416}, "sites": [["Be", "4c", 0, 0.25, 0.119], ["Si", "4c", 0, 0.25, 0.6213], ["As", "4a", 0.7692, 0, 0.25], ["P", "4b", 0.25, 0.0107, 0]], "relaxed_in": "r²SCAN", "starting_structure": "a calculated one from the Open Quantum Materials Database"}, "ground_state": {"method": "r²SCAN", "program": "dft", "energy_above_hull_meV_per_atom": 8, "magnetic_order": "none"}, "notes_on_the_results": {"notes": ["The bands are r²SCAN's, corrected by a fit to HSE06's own levels at 63 k-points. Near the edges the fit misses a point that is left out of it by about 2 meV, on average.", "The bands have a gap of 1.46 eV, against a gap of 1.10 eV in r²SCAN with spin–orbit coupling.", "Within 0.3 eV of their top, the valence bands have maxima at Γ (one valley), at Γ (one valley, 0.03 eV lower) and at Γ (one valley, 0.22 eV lower).", "The undoped values hang on the gap, and the coefficient above all on the assumption that electrons and holes have the same relaxation time. At 900 K they hold only for a perfect crystal, since a real one's defects can outnumber so few carriers. At 300 and 600 K the gap is too wide for the sums to give them.", "The highest power factor is sought among the dopings of 10¹⁷ to 10²¹ per cm³ that give the coefficient the carriers' own sign, and leave the Fermi level within 0.5 eV of the gap. At 300 K its coefficient is under 100 μV/K in size, so the carriers' own conduction of heat would leave a poor thermoelectric."]}, "run_times": {"this_property": ["r²SCAN+SOC single point with band energies, 5 runs (8 atoms, 72 k-points): from 9 s (bands at 42 k-points) to 26 s (bands at 174 k-points) on 16 vCPUs (AMD EPYC), summing to 83 s.", "r²SCAN+SOC single point with band energies (8 atoms, 72 k-points, bands at 15 k-points): 17 s on 4 vCPUs (AMD EPYC).", "Gaussian-process model of a hybrid's correction to the bands, 3 runs: 2 s each on 4 vCPUs (AMD EPYC), summing to 6 s.", "HSE06+SOC single point with band energies, 2 runs (8 atoms, 48 k-points, light settings): 70 s (bands at 20 k-points) and 1.7 min (bands at 28 k-points) on 16 vCPUs (AMD EPYC).", "BoltzTraP2, band interpolation and Boltzmann transport (8 atoms, 14 bands, 439 irreducible k-points): 21 s on 4 vCPUs (AMD EPYC).", "BoltzTraP2, band interpolation and search for valleys (8 atoms, 14 bands, 439 irreducible k-points): 19 s on 4 vCPUs (AMD EPYC).", "Together these used 72 vCPU-minutes."]}}